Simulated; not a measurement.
{"formula": "Ti3VN", "space_group": "Pm-3m", "property": "Bader charges", "method": {"name": "r²SCAN, with Bader's analysis of the density", "program": "our DFT code", "known_error": "In our tests on over 100 crystals, our DFT code's and VASP's mean charges of an element differed by 0.01 e in the median, and by about 0.3 e at most, in perchlorates, where our DFT code's match a calculation with all the electrons."}, "notes": ["A Bader charge is not an oxidation state: in a salt it's usually smaller, and in an alloy it also counts how the atoms share the space.", "Our own script averages the atoms' charges, and gives any maximum of the density on a bond between two like atoms of a non-metal or metalloid to those atoms.", "Electrons between the atoms, as in an electride, count as an atom's unless the density has a maximum there.", "The remaining notes are on the crystal's structure and ground state.", "r²SCAN can give a metal moments that are too large, or that the real one lacks, and can choose the wrong order."], "values": {"mean_charges_e": {"Ti": 0.99, "V": -0.93, "N": -2.05}, "mean_basin_volumes_Å3": {"Ti": 12.2, "V": 21.4, "N": 11.4}}, "structure": {"cell": {"a": 4.113}, "sites": [["Ti", "3c", 0, 0.5, 0.5], ["V", "1a", 0, 0, 0], ["N", "1b", 0.5, 0.5, 0.5]], "relaxed_in": "r²SCAN", "starting_structure": "a calculated one from the Alexandria database"}, "ground_state": {"method": "r²SCAN", "program": "our DFT code", "energy_above_hull_meV_per_atom": 82, "magnetic_order": "antiferromagnetic"}, "run_times": {"this_property": ["Our DFT code, r²SCAN single point with Bader charges (10 atoms, 9×9×9 k-mesh, spin-polarised): 74 s on 4 vCPUs (Intel Xeon)."]}}